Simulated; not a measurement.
{"formula": "C24H32Br6N4Pb", "space_group": "P-1", "property": "relaxed structure and formation energy", "method": {"name": "r²SCAN+rVV10", "program": "dft", "known_error": "On molecular and organic crystals with hydrogen in our tests, none with a Hubbard U, it put 14 formation energies 0.1 eV per atom below their measured enthalpies, and made volumes 5% too small, on average. Its competing phases and elements may have used any of our builds. Put on one zero, their energies agreed within 0.13 meV per atom in nine of ten, but about one magnetic run in fifty ended in another state."}, "notes": ["The values with spin–orbit coupling rest on a further run, with no atom moved. All the others leave it out.", "The hull is built from a list of measured and predicted phases of these elements, in the same method. Most of those were relaxed by a learned potential and then loosely by DFT, which in a few left the potential's cell as it was.", "Without spin–orbit coupling, which lowers free atoms of Tl, Pb, Bi and Po, the cohesive energy is too high.", "The formation energy leaves out zero-point energy, which matters with so much hydrogen, and in our tests those of compounds rich in N–H bonds lay 0.06 to 0.19 eV per atom below their measured enthalpies.", "The cohesive energy is relative to free atoms, and not to free molecules.", "An organic compound can lie far above the hull and still keep, since its bonds change only over high barriers.", "The groups are judged by their atoms' distances, and leave out bonds to metals.", "A label such as N1 counts that element's sites, in the structure's order.", "The formation energy is relative to N₂ molecules, H₂ molecules, fcc Pb, graphite and solid Br₂.", "Our list of phases has no other structure of this formula, so none was compared.", "Without spin–orbit coupling, the gap in r²SCAN+rVV10 of a halide of Tl or Pb is typically about 10% too narrow."], "values": {"formation_energy_eV_per_atom": -0.208, "energy_above_hull_meV_per_atom": 131, "cohesive_energy_eV_per_atom": 4.55, "band_gap_eV": 2.94, "gap_is_direct": true, "least_direct_gap_eV": 2.94, "density_g_per_cm3": 2.45, "volume_Å3_per_atom": 10.74, "magnetic_order": "none", "formation_energy_with_spin_orbit_eV_per_atom": -0.204, "band_gap_with_spin_orbit_eV": 2.89, "least_direct_gap_with_spin_orbit_eV": 2.89, "covalent_groups_of_non_metals_per_formula_unit": {"C12H16N2": 2}, "dimensions_of_bonding": 0, "is_polar": false, "nearest_neighbours_Å": {"N–H": 1.03, "H–C": 1.08, "C–C": 1.37, "H–Br": 2.29, "Pb–Br": 3.0}, "neighbours": {"N1": "2 H at 1.03 and 1.04 Å (106° apart) and 2 C at 1.47 and 1.51 Å (C–N–C 112°)", "N2": "3 H (1 at 1.03 and 2 at 1.04 Å) and 1 C at 1.49 Å", "H1, H8 and H14": "1 N at 1.04 Å, facing 1 Br at 2.29 to 2.41 Å (N–H···Br 145 to 173°)", "H2": "1 N at 1.03 Å, facing 1 Br at 2.79 Å (N–H···Br 133°)", "H3, H4, H5, H6, H7, H9, H10, H11, H13, H15 and H16": "1 C at 1.08 to 1.09 Å", "H12": "1 N at 1.03 Å, facing 1 Br at 2.52 Å (N–H···Br 141°)", "Pb": "6 Br (2 at 3.00, 2 at 3.02 and 2 at 3.08 Å) [PbBr₆ octahedron, angles 86 to 94°]", "C1, C2, C3, C7, C8, C9 and C10": "1 H at 1.08 to 1.09 Å and 2 C at 1.37 to 1.41 Å (C–C–C 119 to 121°)", "C4": "2 C at 1.37 and 1.41 Å and 1 N at 1.47 Å", "C5 and C6": "3 C at 1.41 to 1.43 Å", "C11 and C12": "2 H at 1.09 Å (109° apart), 1 C at 1.50 Å and 1 N at 1.49 to 1.51 Å (C–C–N 113 to 114°)", "Br1": "2 H at 2.29 and 2.36 Å (bonded to other atoms) and 1 Pb at 3.08 Å", "Br2 and Br3": "1 H at 2.41 to 2.52 Å (bonded to another atom) and 1 Pb at 3.00 to 3.02 Å"}, "lowest_mixture_of_other_formulas": [{"formula": "NH4Br", "space_group": "P-43m", "share_of_atoms": 0.358, "formation_energy_eV_per_atom": -0.6, "structure_is_from": "the Materials Project"}, {"formula": "CH4", "space_group": "I-43m", "share_of_atoms": 0.298, "formation_energy_eV_per_atom": -0.258, "structure_is_from": "the Materials Project"}, {"formula": "C", "share_of_atoms": 0.298}, {"formula": "PbBr2", "space_group": "Pnma", "share_of_atoms": 0.045, "formation_energy_eV_per_atom": -1.055, "structure_is_from": "the Materials Project"}], "energy_above_that_mixture_meV_per_atom": 131}, "structure": {"cell": {"a": 7.968, "b": 8.463, "c": 12.274, "alpha": 80.58, "beta": 79.27, "gamma": 62.71}, "sites": [["N", "2i", 0.2219, 0.5546, 0.7556], ["N", "2i", 0.3828, 0.2501, 0.9517], ["H", "2i", 0.1328, 0.4954, 0.7921], ["H", "2i", 0.1684, 0.6734, 0.7913], ["H", "2i", 0.1603, 0.9364, 0.4375], ["H", "2i", 0.1733, 0.8593, 0.6426], ["H", "2i", 0.1796, 0.7171, 0.3212], ["H", "2i", 0.2375, 0.4132, 0.2991], ["H", "2i", 0.265, 0.2461, 0.7048], ["H", "2i", 0.2401, 0.2866, 0.9498], ["H", "2i", 0.3059, 0.1079, 0.3778], ["H", "2i", 0.3171, 0.0278, 0.583], ["H", "2i", 0.3568, 0.5078, 0.9504], ["H", "2i", 0.4653, 0.1364, 0.9107], ["H", "2i", 0.4094, 0.6578, 0.0872], ["H", "2i", 0.4089, 0.2175, 1.0339], ["H", "2i", 0.4827, 0.3232, 0.7341], ["H", "2i", 0.499, 0.5212, 0.7469], ["Pb", "1a", 0, 0, 0], ["C", "2i", 0.1807, 0.8046, 0.4743], ["C", "2i", 0.1888, 0.7616, 0.5895], ["C", "2i", 0.1935, 0.6814, 0.4093], ["C", "2i", 0.2119, 0.5955, 0.6353], ["C", "2i", 0.2235, 0.5075, 0.4551], ["C", "2i", 0.2335, 0.4606, 0.572], ["C", "2i", 0.247, 0.377, 0.3875], ["C", "2i", 0.2637, 0.2858, 0.6162], ["C", "2i", 0.2827, 0.2068, 0.4321], ["C", "2i", 0.2895, 0.1619, 0.5473], ["C", "2i", 0.4236, 0.4407, 0.7803], ["C", "2i", 0.4411, 0.3929, 0.9025], ["Br", "2i", 0.0592, 0.626, 0.1069], ["Br", "2i", 0.1965, 0.048, 0.1708], ["Br", "2i", 0.3592, 0.8592, 0.8409]], "relaxed_in": "r²SCAN+rVV10", "before_relaxation": {"source": "a measured one from the Crystallography Open Database", "space_group": "P-1", "cell": {"a": 8.119, "b": 8.56, "c": 12.433, "alpha": 80.46, "beta": 79.48, "gamma": 62.86}, "sites": [["N", "2i", 0.2162, 0.552, 0.754], ["N", "2i", 0.3772, 0.2533, 0.9518], ["H", "2i", 0.1464, 0.4944, 0.7816], ["H", "2i", 0.1673, 0.653, 0.7863], ["H", "2i", 0.1703, 0.9115, 0.446], ["H", "2i", 0.1822, 0.8366, 0.6343], ["H", "2i", 0.1957, 0.7109, 0.3365], ["H", "2i", 0.2519, 0.4045, 0.3115], ["H", "2i", 0.2528, 0.2596, 0.6903], ["H", "2i", 0.2695, 0.2973, 0.9951], ["H", "2i", 0.3025, 0.1291, 0.3859], ["H", "2i", 0.3106, 0.0506, 0.5711], ["H", "2i", 0.3454, 0.4995, 0.9402], ["H", "2i", 0.3658, 0.2018, 0.8988], ["H", "2i", 0.4466, 0.6384, 0.0841], ["H", "2i", 0.4659, 0.1741, 0.9912], ["H", "2i", 0.4668, 0.3306, 0.7465], ["H", "2i", 0.4895, 0.5014, 0.7513], ["Pb", "1a", 0, 0, 0], ["C", "2i", 0.1851, 0.7998, 0.4767], ["C", "2i", 0.1906, 0.7553, 0.5898], ["C", "2i", 0.2014, 0.6792, 0.4115], ["C", "2i", 0.2082, 0.594, 0.6348], ["C", "2i", 0.2273, 0.5045, 0.4553], ["C", "2i", 0.2317, 0.4604, 0.5702], ["C", "2i", 0.2545, 0.3761, 0.3869], ["C", "2i", 0.2567, 0.2896, 0.6148], ["C", "2i", 0.2839, 0.2129, 0.4316], ["C", "2i", 0.2876, 0.1654, 0.5432], ["C", "2i", 0.4145, 0.4392, 0.7815], ["C", "2i", 0.4269, 0.3946, 0.9031], ["Br", "2i", 0.0597, 0.6311, 0.1085], ["Br", "2i", 0.1915, 0.0517, 0.1676], ["Br", "2i", 0.3554, 0.8618, 0.8471]]}}, "measured": ["Measured at 296 K: a = 8.119 Å, b = 8.560 Å, c = 12.433 Å, α = 80.46°, β = 79.48° and γ = 62.86° (Chen et al., Acta Crystallographica E, 2010; COD 2225698). The relaxed volume is 4.4% smaller. In the measured cell, the relaxed fractional coordinates put every atom but H within 0.11 Å of its measured place, and every H within 0.77 Å. A measured place of H is often rough, above all where it was found with X-rays, which hardly see H and put it too near the atom that it is bonded to."], "notes_on_the_results": {"notes": ["DFT reaches this structure both by itself and after a learned potential has taken the relaxation's first steps. No distortion of lower symmetry was looked for, except any that an order of spins or orbitals brings, so the crystal may be unstable against one.", "The strongest bonds, judged by their lengths, form separate C₁₂H₁₆N₂ and PbBr₆ groups, and the shortest contact between those is H–H at 2.17 Å. That joins two of one kind of part, and not parts of different kinds. Between atoms other than H it is C–C at 3.30 Å.", "No moments survive from a start with parallel spins.", "The band gap is direct, at a point near k = (0.5, 0.13, −0.2). The conduction bands are as low at a point near k = (0.44, 0.13, 0.13), to within 0.01 eV. Here k is in the reciprocal axes of the conventional cell."]}, "run_times": {"relaxation_and_ground_state": ["The learned potential PET-MAD, first guess at the structure, which DFT may not use (67 atoms): 49 s on 4 vCPUs (AMD EPYC).", "r²SCAN+rVV10 single point, 3 runs (67 atoms): from 20 s (12 k-points) to 39 s (18 k-points, spin-polarised) on 16 vCPUs (Intel Xeon), summing to 86 s.", "r²SCAN+rVV10 relaxation, 4 runs (67 atoms): from 17 s (12 k-points, 5 steps) to 45 s (75 k-points, 2 steps) on 16 vCPUs, summing to 2.0 min.", "r²SCAN+rVV10 single point with band energies, 2 runs (67 atoms, 18 k-points): 35 s (bands at 96 k-points) and 55 s (bands at 69 k-points) on 16 vCPUs (Intel Xeon).", "r²SCAN+rVV10+SOC single point with band energies (67 atoms, 12 k-points, bands at 14 k-points): 37 s on 16 vCPUs (Intel Xeon).", "Together these used 93 vCPU-minutes."]}}